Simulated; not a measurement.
{"formula": "C24H22Na2O12P4", "space_group": "P-1", "property": "effective masses", "method": {"name": "r²SCAN+rVV10 without spin–orbit coupling or phonons, as the bare bands' conductivity masses, averaged over each edge's carriers at 300 K", "program": "The DFT code and BoltzTraP2 26.3.1"}, "notes": ["A carrier's mass is the harmonic mean over directions.", "The distance to the next band is the least at one k-point, among the states within 0.1 eV of the edge.", "A density-of-states mass gives the effective density of states at 300 K, and can lie under the conductivity mass where a band isn't parabolic.", "Values are capped at 50 mₑ. A heavier mass is only rough, and the interpolation's noise can make it far too light.", "Coordinates of k are in the reciprocal axes of the conventional cell.", "The remaining notes are on the crystal's structure and ground state.", "The gap in r²SCAN+rVV10 is typically 20 to 30% too narrow, by our tests."], "caution": "Some of these results are doubtful; see the notes after them.", "values": {"electron_mass_mₑ": 5.7, "electron_masses_by_direction_mₑ": {"at 2° from a": 2.0, "at 2° from the normal to the ac plane": "over 50", "normal to the ab plane": "over 50"}, "electron_density_of_states_mass_mₑ": 6.4, "effective_density_of_conduction_states_at_300_K_per_cm3": 4.1e+20, "conduction_bottom_at": "zone-boundary point k = (0.5, 0, 0.5)", "distance_to_the_next_conduction_band_eV": 0.13, "hole_mass_mₑ": 10, "hole_masses_by_direction_mₑ": {"along [1−10]": 4.1, "at 30° from [110]": 32, "at 13° from [101]": "over 50"}, "hole_density_of_states_mass_mₑ": 7.3, "effective_density_of_valence_states_at_300_K_per_cm3": 5e+20, "valence_top_at": "zone-boundary point k = (0.5, 0.5, 0.5)", "distance_to_the_next_valence_band_eV": 0.18}, "structure": {"cell": {"a": 5.654, "b": 7.814, "c": 14.174, "alpha": 89.19, "beta": 84.76, "gamma": 82.56}, "sites": [["Na", "2i", 0.1978, 0.3144, 0.008], ["H", "2i", 0.005, 0.0391, 0.7223], ["H", "2i", 0.0845, 0.0117, 0.1155], ["H", "2i", 0.1321, 0.5058, 0.7733], ["H", "2i", 0.1003, 0.0989, 0.5566], ["H", "2i", 0.1819, 0.1555, 0.4254], ["H", "2i", 0.2512, 0.5833, 0.6105], ["H", "2i", 0.2792, 0.2132, 0.2588], ["H", "2i", 0.3443, 0.6438, 0.4814], ["H", "2i", 0.4608, 0.718, 0.3184], ["H", "2i", 0.4462, 0.5404, 0.889], ["H", "2i", 0.5043, 0.095, 0.8974], ["C", "2i", 0.0276, 0.4745, 0.7171], ["C", "2i", 0.0357, 0.5232, 0.4504], ["C", "2i", 0.0946, 0.5172, 0.624], ["C", "2i", 0.1729, 0.6101, 0.2605], ["C", "2i", 0.1842, -0.0033, 0.6904], ["C", "2i", 0.237, 0.6091, 0.4269], ["C", "2i", 0.2397, 0.0301, 0.5952], ["C", "2i", 0.3041, 0.6519, 0.3339], ["C", "2i", 0.357, 0.911, 0.7448], ["C", "2i", 0.361, 0.1107, 0.3945], ["C", "2i", 0.4154, 0.1443, 0.2993], ["C", "2i", 0.4695, 0.9797, 0.5505], ["P", "2i", 0.2581, 0.6625, 0.1393], ["P", "2i", 0.2977, 0.8868, 0.8703], ["O", "2i", 0.0248, 0.8736, 0.8926], ["O", "2i", 0.1057, 0.5816, 0.0772], ["O", "2i", 0.2604, 0.8582, 0.1316], ["O", "2i", 0.3339, 0.0611, 0.916], ["O", "2i", 0.4547, 0.736, 0.9058], ["O", "2i", 0.4666, 0.4114, 0.88]], "relaxed_in": "r²SCAN+rVV10", "starting_structure": "a measured one from the Crystallography Open Database"}, "ground_state": {"method": "r²SCAN+rVV10", "program": "dft", "energy_above_hull_meV_per_atom": 111, "magnetic_order": "none"}, "notes_on_the_results": {"notes": ["Electrons, whose edge lies at the zone-boundary point k = (0.5, 0, 0.5): 1.99 mₑ at 2° from a, 68 at 2° from the normal to the ac plane and 150 normal to the ab plane, with a harmonic mean of 5.72. Their density-of-states mass, with all bands and valleys, is 6.41 mₑ. At the edge's own wavevector, the next band lies 0.15 eV higher. Among the states within 0.1 eV of the edge, that vertical distance falls to about 0.13 eV.", "Holes, whose edge lies at the zone-boundary point k = (0.5, 0.5, 0.5): 4.08 mₑ along [1−10], 32.0 at 30° from [110] and 58 at 13° from [101], with a harmonic mean of 10.2. Their density-of-states mass, with all bands and valleys, is 7.34 mₑ. At the edge's own wavevector, the next band lies 0.38 eV lower. Among the states within 0.1 eV of the edge, that vertical distance falls to about 0.18 eV."], "on_the_method": {"known_error": "We have no test on bands as narrow as its electrons' and holes', whose masses depend strongly on the functional, and whose real carriers often hop as small polarons."}}, "run_times": {"this_property": ["r²SCAN+rVV10 single point with band energies, 4 runs (64 atoms, 16 k-points): from 21 s (bands at 50 k-points) to 1.8 min (bands at 320 k-points) on 16 vCPUs (AMD EPYC), summing to 4.4 min.", "BoltzTraP2, band interpolation and Boltzmann transport (64 atoms, 4 bands, 305 irreducible k-points): 3 s on 4 vCPUs (AMD EPYC).", "Together these used 71 vCPU-minutes."]}}